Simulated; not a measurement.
{"formula": "Na3Cr3TiS8", "space_group": "R-3m", "property": "magnetic ordering temperature, exchange couplings and magnons", "method": {"name": "r²SCAN fit to collinear orders' energies, with a classical Monte Carlo", "program": "The DFT code and UppASD 6.0.2", "known_error": "On insulators in our tests, it came within a quarter of the measured ordering temperature for 8 of 17, and was mostly too high."}, "notes": ["These values belong to the calculated collinear order, which may well not be the real one, and another order would have others.", "The couplings are from the energies of collinear orders, with the relaxed crystal held. 11 runs were made, in cells of up to 30 atoms. The k-meshes have 18 to 50 points. The order's distortion, which is averaged out of the structure, is left out of these runs too. It lowers the calculated order, so the model can understate that order's stability and its ordering temperature.", "The model leaves out anisotropy, which can hold a collinear order against a small gain.", "The Curie–Weiss temperature is much rougher than an ordering temperature, and can have the wrong sign where couplings compete.", "A coupling's neighbours are the number of such pairs that an atom of its first site has, on average.", "With the same couplings, quantum spins S would have mean-field and Curie–Weiss temperatures (S + 1)/S times as large as these classical ones.", "For Cr, Mn, Fe and Ni, r²SCAN's couplings are about 1.2 to 2.2 times too strong (judging by Alaei et al., arXiv:2504.15764). Classical spins order too low, which partly hides that in the temperature.", "The remaining notes are on the crystal's structure and ground state.", "r²SCAN can choose the wrong magnetic order, or give one to a crystal that really has none."], "caution": "Some of these results are doubtful; see the notes after them.", "values": {"neel_temperature_K": null, "mean_field_temperature_K": null, "curie_weiss_temperature_K": 11, "model_keeps_the_order": false, "magnon_bandwidth_meV": null, "mean_spins_with_what_they_induce_μB": {"Cr": 3.0}, "chief_couplings": [{"pair": "Cr–Cr", "distance_Å": 3.51, "neighbours": 4, "spins": "33% opposed", "J_meV": 3.68}, {"pair": "Cr–Cr", "distance_Å": 6.08, "neighbours": 4, "spins": "67% opposed", "J_meV": 0.34}, {"pair": "Cr–Cr", "distance_Å": 7.03, "neighbours": 2, "spins": "67% opposed", "J_meV": -3.3}, {"pair": "Cr–Cr", "distance_Å": 7.03, "neighbours": 4, "spins": "67% opposed", "J_meV": -1.68}]}, "structure": {"cell": {"a": 7.026, "c": 19.857}, "sites": [["Na", "9d", 0.5, 0, 0.5], ["Cr", "9e", 0.5, 0, 0], ["Ti", "3a", 0, 0, 0], ["S", "6c", 0, 0, 0.2668], ["S", "18h", 0.1652, 0.8348, 0.599]], "relaxed_in": "r²SCAN", "starting_structure": "a calculated one from the Alexandria database"}, "ground_state": {"method": "r²SCAN", "program": "dft", "energy_above_hull_meV_per_atom": 7, "magnetic_order": "antiferromagnetic"}, "notes_on_the_results": {"notes": ["They are fitted to E = −Σ J e·e over pairs of unit vectors, so a positive J favours parallel spins. There are 5 couplings, out to 7.0 Å, which take in those of longer bonds. Of the couplings, 1 is too small to tell from none, and taken as none. The fit misses the energies by 0.19 meV per spin, where those energies span 14 meV per spin. So large a misfit could hide weak couplings that matter, so the results are rough.", "All of one atom's couplings add up to: Cr +8.90 meV. In such a sum each counts as positive where it favours this order. In the model, parallel spins lie 3.1 meV per spin above this order, with the structure held.", "Cooled in UppASD, the model ends in a spiral or canted state, 2.2 meV per spin below this order. That gain is 32.8% of the cooled state's energy. In that state the Cr–Cr pairs at 3.51 Å that are opposed in this order have a mean cosine of +0.49, and the Cr–Cr pairs at 7.03 Å that are parallel in this order have a mean cosine of −0.32.", "In a classical Monte Carlo (UppASD) the cooled state orders at 12 K, against 51 K in mean field. Since that state isn't the collinear order that was calculated, neither of its temperatures is given as a value. In one direction its order has next to no stiffness, since its layers or chains are hardly coupled or since couplings cancel, and a lone layer or chain of such spins never quite orders. So the Monte Carlo's figure is only an estimate: the temperature at which the order spreads across the finite sample that was simulated, or across one of its layers. Whether and where the real crystal orders would depend on its anisotropy and on quantum fluctuations, which are left out.", "The remaining notes are on the crystal's structure and ground state.", "In its magnetic order, a distortion strains the crystal by up to 0.2% and shifts atoms by up to 0.02 Å, which is averaged out in the structure that is given.", "Without a U, the gap in r²SCAN of a compound with moments on an open d shell can be several times too narrow."]}, "run_times": {"this_property": ["r²SCAN single point, 7 runs (30 atoms, spin-polarised): from 8 s (25 k-points) to 25 s (18 k-points) on 16 vCPUs, summing to 1.9 min.", "r²SCAN single point, 4 runs (spin-polarised): from 17 s (15 atoms, 50 k-points) to 30 s (30 atoms, 25 k-points) on 4 vCPUs (Intel Xeon), summing to 99 s.", "UppASD, classical Heisenberg Monte Carlo temperature scan with the model's ground state (6 spins and 42 couplings per cell, supercells of some thousands of spins): 2.1 min on 16 vCPUs (AMD EPYC).", "Together these used 71 vCPU-minutes."]}}